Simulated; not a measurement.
{"formula": "Pd2PtP", "space_group": "Pnma", "property": "plasma frequency and Fermi velocity", "method": {"name": "r²SCAN", "program": "The DFT code and BoltzTraP2 26.3.1", "known_error": "In our tests on 28 metals, its plasma frequencies missed the measured ones by 13% in the median and were mostly too high, most of all in the magnets Fe and FeSn, at 1.7 and 2.6 times the measured."}, "notes": ["BoltzTraP2 interpolated the bands from 999 irreducible k-points. The sums over the Fermi surface are at 300 K, without spin–orbit coupling. The plasma frequency is Drude's, unscreened. All electrons are taken to have one mean free path λ, which isn't calculated. Correlations that make electrons heavier are left out."], "structure": {"cell": {"a": 5.77, "b": 7.64, "c": 5.386}, "sites": [["Pd", "8d", 0.176, 0.0651, 0.1746], ["Pt", "4c", 0.0202, 0.25, 0.6321], ["P", "4c", 0.3856, 0.25, 0.4688]], "relaxed_in": "r²SCAN", "starting_structure": "a calculated one from the Alexandria database"}, "values": {"plasma_frequency_eV": 3.41, "rms_fermi_velocity_1e5_m_per_s": 4.2, "resistivity_times_mean_free_path_1e-16_ohm_m2": 19.1, "lowest_plasma_frequency_eV": 3.23, "highest_plasma_frequency_eV": 3.54, "resistivity_times_mean_free_path_along_best_axis_1e-16_ohm_m2": 18.4, "resistivity_times_mean_free_path_along_worst_axis_1e-16_ohm_m2": 19.9}, "ground_state": {"method": "r²SCAN", "program": "dft", "energy_above_hull_meV_per_atom": 27, "magnetic_order": "none"}, "notes_on_the_results": {"notes": ["The plasma frequency is 3.54 eV along b, 3.45 along c and 3.23 along a, with a root mean square of 3.41. On their own k-mesh, these sums have 0.37 states per eV and atom at the Fermi level.", "The resistivity times λ is 18.4 × 10⁻¹⁶ Ω m² along b, 19.0 along c and 19.9 along a, with a harmonic mean of 19.1."]}, "run_times": {"this_property": ["r²SCAN single point with band energies, 8 runs (16 atoms, 200 k-points): from 17 s (bands at 500 k-points) to 57 s (bands at 320 k-points) on 16 vCPUs, summing to 4.7 min.", "BoltzTraP2, band interpolation and Boltzmann transport, 4 runs (16 atoms, 6 bands): from 3 s (70 irreducible k-points) to 8 s (999 irreducible k-points) on 4 vCPUs (AMD EPYC), summing to 17 s.", "Together these used 76 vCPU-minutes."]}}